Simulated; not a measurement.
{"formula": "Nd(HSeO3)(SeO3)·2H2O", "space_group": "P2_12_12_1", "property": "refractive index and optical absorption", "method": {"name": "r²SCAN+rVV10 by independent particles, moved to HSE06's gap, without excitons, local fields, phonons or spin–orbit coupling", "program": "our DFT code", "known_error": "We have no test with 4f electrons held in the core, and in our tests on 54 other crystals with direct gaps over 1.2 eV, it missed the refractive index measured below the gap by 3% on average."}, "notes": ["Local fields would lower the index and the absorption most for light polarised perpendicular to its layers. In our tests on four layered semiconductors, that index less the one within the layers was 0.2 to 0.6 too high, so a large birefringence may be half the real one, and a small one many times too small or of the wrong sign. The 4f electrons of Nd are held in the core, so every transition from or to them is missing, and the real crystal can absorb light below these onsets.", "The onsets share the error of HSE06's gap. In our tests on 19 crystals other than halides to which it gave over 6 eV, HSE06 missed the measured gap, mostly an edge of absorption, by 0.65 eV on average, and was usually too narrow.", "Coordinates of k are in the reciprocal axes of the conventional cell.", "The remaining notes are on the crystal's structure and ground state.", "Nd is calculated as trivalent, with its 4f electrons held in the core, so their moment and levels are left out. Its PAW file is pslibrary's, regenerated with an added f projector that was set by agreement with VASP.", "The gap in r²SCAN+rVV10 is usually too narrow, but the 4f levels that are left out, above all Pr's and Tb's, can really lie inside a wide gap, and make the real one narrower still."], "values": {"refractive_index_at_long_wavelengths": 1.72, "electronic_permittivity": 2.97, "refractive_index_at_589_nm": 1.75, "refractive_index_at_589_nm_by_polarisation": {"along a": 1.77, "along b": 1.75, "along c": 1.72}, "birefringence_at_long_wavelengths": 0.039, "birefringence_at_589_nm": 0.042, "abbe_number": 45, "onset_of_direct_absorption_at_1_per_μm_eV": 6.26, "onset_above_band_gap_eV": 0.1, "onset_of_direct_absorption_at_10_per_μm_eV": 6.31, "direct_absorption_at_589_nm_per_μm": 0, "efficiency_of_an_ideal_solar_cell_0.5_μm_thick_by_direct_absorption_percent": 0.0}, "structure": {"cell": {"a": 6.742, "b": 7.067, "c": 16.035}, "sites": [["Nd", "4a", 0.1254, 0.1166, 0.2139], ["H", "4a", 0.0181, 0.4261, 0.092], ["H", "4a", 0.0537, 0.2501, 0.8915], ["H", "4a", 0.0948, 0.2608, 0.0315], ["H", "4a", 0.1765, 0.0742, 0.9159], ["H", "4a", 0.2017, 0.1716, 0.5496], ["Se", "4a", 0.1367, 0.3182, 0.4265], ["Se", "4a", 0.1558, 0.38, 0.7264], ["O", "4a", 0.0235, 0.8892, 0.7004], ["O", "4a", 0.0744, 0.2095, 0.5223], ["O", "4a", 0.0816, 0.1649, 0.9379], ["O", "4a", 0.0914, 0.9024, 0.0946], ["O", "4a", 0.0988, 0.3117, 0.0893], ["O", "4a", 0.1475, 0.1195, 0.3671], ["O", "4a", 0.1895, 0.4407, 0.2581], ["O", "4a", 0.1948, 0.7949, 0.2644]], "relaxed_in": "r²SCAN+rVV10", "starting_structure": "a calculated one from the Materials Project"}, "ground_state": {"method": "r²SCAN+rVV10", "program": "our DFT code", "energy_above_hull_meV_per_atom": 0, "magnetic_order_without_4f_moments": "none"}, "notes_on_the_results": {"notes": ["Every transition is moved up by 1.07 eV, which makes the least direct gap 6.26 eV, as in HSE06. The band gap in HSE06 is 6.16 eV, and without phonons nothing is absorbed between the two.", "The transition across r²SCAN+rVV10's least direct gap, at a point near k = (0, 0.28, 0.08), is weak: its Kane energy 2|p|²/m is 0.04 eV, as a mean over polarisations (0.03 along a, 0.08 along b and 0.01 along c). That is summed over the 2 transitions within about 0.03 eV of the lowest. The first transition at that point whose mean Kane energy is 1 eV or more lies 0.64 eV higher. But absorption is strong just above that gap, so the transition across the least direct gap doesn't describe the edge.", "The polarisations' onsets lie close together: their spread, from where one reaches 1 per μm to where all do, is 0.03 eV.", "Up to 13 eV, the mean ε₂, smoothed by 0.1 eV, has peaks of 3.0 at 7.3 eV, 3.0 at 9.7 eV and 3.2 at 11.9 eV."]}, "run_times": {"this_property": ["Our DFT code, HSE06 single point with band energies (64 atoms, 8 k-points, bands at 6 k-points): 6.5 min on 32 vCPUs (AMD EPYC).", "Our DFT code, r²SCAN+rVV10 single point with independent-particle optics (64 atoms, 24 k-points, 384 bands, k·p interpolation between the k-points): 97 s on 16 vCPUs (AMD EPYC).", "Our DFT code, r²SCAN+rVV10 single point with independent-particle optics (64 atoms, 24 k-points, 1 k-point for the optics, 132 empty bands): 95 s on 16 vCPUs (AMD EPYC).", "Together these used 4.3 vCPU-hours."]}}